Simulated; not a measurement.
{"formula": "Nb3SiTe6", "space_group": "Pnma", "property": "surface energy and work function", "of": {"face": "(0 1 0)", "termination": "3 Te, with Nb3Si at 1.85 Å beneath it as cut"}, "method": {"name": "r²SCAN+rVV10 on a slab", "program": "dft", "known_error": "In our r²SCAN tests on four faces of Fe and Ni, work functions were 0.25 to 1.0 eV too low, and Fe's mean surface energy matched measurement; other magnets' are untested."}, "notes": ["The slab was started in the crystal's magnetic order, and no other was tried at the face.", "The surface stress is rough: in our test on one face of a metal, it went from 0.8 to 1.9 N/m with the mesh and the thickness.", "Layers, chains or molecules can stay where the learned potential left them, with forces under the limit, so the outer atoms' moves are unsure.", "The cut breaks no bond between nearest neighbours.", "The slab is bare and stoichiometric. A learned potential (PET-OMat) chose its cut and starting positions, from which r²SCAN+rVV10 relaxed it. A reconstruction may have been missed, and no other thickness was tried.", "The values leave out spin–orbit coupling."], "caution": "The crystal's structure or ground state is in some doubt; see the notes after the results.", "values": {"surface_energy_J_per_m2": 0.19, "cleavage_energy_meV_per_A2": 23.8, "work_function_eV": 4.97, "tensile_surface_stress_averaged_over_directions_N_per_m": 0.1, "outer_atoms_move_out_from_slab_middle_A": {"Te": 0.0}}, "structure": {"cell": {"a": 6.382, "b": 14.154, "c": 11.582}, "sites": [["Nb", "4c", 0.0294, 0.25, 0.1883], ["Nb", "4c", 0.3047, 0.25, 0.5319], ["Nb", "4c", 0.333, 0.25, 0.8361], ["Si", "4c", 0.4244, 0.25, 0.0748], ["Te", "8d", 0.1462, 0.1219, 0.9989], ["Te", "8d", 0.1529, 0.1165, 0.6824], ["Te", "8d", 0.201, 0.1184, 0.3449]], "relaxed_in": "r²SCAN+rVV10", "starting_structure": "a measured one from the Crystallography Open Database", "slab": {"atoms": 40, "thickness_A": 14.2, "surface_cell": {"a": 6.38, "b": 11.58, "gamma": 90.0}}}, "ground_state": {"method": "r²SCAN+rVV10", "program": "dft", "energy_above_hull_meV_per_atom": 0, "magnetic_order": "ferromagnetic", "kind_of_order_is_decided_in_this_method": false}, "notes_on_the_results": {"notes": ["The remaining notes are on the crystal's structure and ground state.", "The magnetic order is undecided, since the lowest states are too close to rank with confidence. DFT often gives a metal weak moments that the real one lacks, so this one's may not be real."]}, "run_times": {"this_property": ["The learned potential PET-OMat, first guess at the structure, which DFT may not use (40 atoms): 10 s on 4 vCPUs (AMD EPYC).", "The learned potential PET-OMat, screening and relaxations of candidate slabs, 2 runs: 16 s (at most 100 atoms) and 4.6 min (at most 96 atoms, 6 faces) on 16 vCPUs (AMD EPYC).", "r²SCAN+rVV10 relaxation in a fixed cell (40 atoms, 24 k-points, spin-polarised, cell with vacuum, 5 steps): 2.0 min on 16 vCPUs (AMD EPYC).", "r²SCAN+rVV10 single point, 3 runs (40 atoms, spin-polarised): from 2.5 min (45 k-points, cell with vacuum) to 3.9 min (225 k-points) on 16 vCPUs, summing to 9.4 min.", "Together these used 4.4 vCPU-hours."]}}